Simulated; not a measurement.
{"material": "amorphous SiO₂/largely crystalline HfO₂ with an oxide layer of 75% Zr and 25% Sn", "family": "dipole layers between amorphous silica and largely crystalline hafnia", "design": {"dopant": "Zr", "codopant": "Sn", "share": 25}, "added_cations_1e14_per_cm2": {"Sn": 1.81, "Zr": 5.44}, "method": "Learned potentials made this structure. NEP89 quenched the two films, and PET-MAD relaxed them, and then, with every mass set to 25 u, melted the middle of the stack at 5000 K, held it at 3200 K for 4.5 ps, cooled it to 1400 K in 9 ps and then to 100 K, and relaxed it. r²SCAN at 500 eV (PAW, Γ point, dipole correction) then relaxed it for up to 12 steps, towards 0.12 eV/Å. Atoms tagged 0 stayed where the potentials put them, and those tagged 2 moved as one body. The undoped stacks' and crystalline oxides' values were calculated beforehand in the DFT code, with the same PAW files. A threshold shift is the vacuum step of a blank, which is the same stack with a layer of HfO₂, less this stack's.", "check_against_measurements": "This method missed its check: for six elements, differences between mean shifts were 0.32 V off, where 0.25 was allowed and predicting no change gives 0.44. That supports a large change's direction, and not its size. The other quantities are unchecked. No measured shift was compared for Sn. No measured shift was compared for Zr.", "limits": "There is no silicon channel, gate metal or fixed charge, and the layer was put at the interface by hand. The potentials have no explicit long-range electrostatics. PET-MAD's energies favour large dipoles more than r²SCAN's do, so it probably exaggerates differences between layers. The slab's free faces can set its gap. The melt's height is fixed by an assumed volume for each oxide, which the added thickness mostly repeats.", "note": "This is one small glass. Its step scatters from glass to glass by 0.6 to 1.2 V, depending on the layer, so only the mean of many is a prediction. A state's shares are as the DFT code divides it among the atoms, and another division would give other shares.", "zero_of_the_shifts": "The blank only adds HfO₂ to HfO₂, which should shift nothing, yet its vacuum step lies 0.26 ± 0.05 V from that of the stack with no layer, for an unknown cause. So the zero of these shifts is unsure by about that much, and those from the blank were mostly more negative than the measured ones. This layer's mean shift is negative from the blank and positive from the stack with no layer, so the calculation doesn't show which way it moves a threshold.", "threshold_shift_of_all_cells_V": {"mean": -0.15, "standard_error": 0.069, "cells": 124, "mean_from_the_stack_with_no_layer": 0.107}, "r2SCAN": {"vacuum_step_hafnia_less_silica_eV": -1.942, "slab_gap_eV": 3.613, "highest_filled_state_shares": {"O": 0.96, "Si": 0.0, "Hf": 0.04, "Zr": 0.0, "Sn": 0.0}, "lowest_empty_state_shares": {"O": 0.46, "Si": 0.0, "Hf": 0.17, "Zr": 0.21, "Sn": 0.17}, "threshold_shift_V": 0.324, "largest_force_left_eV_per_angstrom": 0.116, "dopants": {"Sn": {"effective_coordination_number": 5.05, "oxygen_bond_angstrom": 2.029, "share_of_its_oxygens_on_Si": 0.27, "share_of_its_oxygens_on_Hf": 0.73}, "Zr": {"effective_coordination_number": 4.37, "oxygen_bond_angstrom": 2.038, "share_of_its_oxygens_on_Si": 0.25, "share_of_its_oxygens_on_Hf": 0.67}}, "Si_O_Si_bridges": 43, "oxygens_on_one_Si": 10, "O_O_bonds": 0}, "structure_from_the_learned_potentials": {"cell_angstrom": [10.5, 10.5, 29.0], "elements": "O O O O Si O Si O O O O O Si O O Si Si Si O Si Si O O O Si O Si O O Si O O O Si O O O O O Si Si O O Si O O O O O Si Si O O O O O O Si Si O Si O O O Si Si O O Si O O Si O O Hf Hf O O O O O O O O O Hf Hf O Hf O Hf Hf Hf Hf O O Hf O Hf O O O O O O O O Hf Hf O Hf Hf Hf O O O Hf O O O O O O Hf O Hf O O O O O O Hf Hf O O O Hf O O O O Hf Hf O O O O Zr Sn Zr O Sn O O O O O Zr Zr O O O O Zr O O Zr", "tags": "101100001101111010111001000011101101111100010001011101000000111001010010112112121122211212111222212212111212222211222221211211111212212111122212111111111111111111111111", "positions_angstrom": [[4.225, 8.869, 9.444], [8.443, 6.073, 7.637], [5.705, 5.368, 15.347], [4.697, 2.451, 11.907], [9.724, 2.888, 8.118], [2.887, 0.908, 7.823], [4.263, 3.494, 6.79], [10.034, 6.24, 5.627], [0.683, 9.225, 9.99], [1.092, 10.144, 12.427], [4.219, 4.968, 6.124], [9.667, 6.537, 10.082], [3.557, 1.783, 9.007], [5.798, 6.786, 9.572], [9.783, 5.612, 12.609], [7.697, 0.242, 5.648], [3.122, 2.789, 11.707], [8.454, 5.959, 6.004], [6.742, 9.722, 9.654], [3.912, 5.682, 11.831], [6.623, 5.959, 10.698], [3.634, 6.554, 7.985], [2.22, 6.694, 5.821], [9.323, 0.222, 11.269], [1.938, 1.7, 6.736], [7.77, 4.581, 5.414], [6.352, 8.117, 5.908], [4.83, 7.526, 5.763], [7.604, 4.954, 9.866], [5.88, 1.356, 12.005], [7.179, 1.752, 11.132], [3.028, 2.708, 6.034], [8.909, 8.803, 8.753], [8.938, 5.507, 9.073], [8.655, 2.882, 6.931], [9.15, 1.92, 9.292], [7.597, 6.86, 11.635], [5.491, 5.295, 11.647], [2.665, 2.033, 10.332], [8.793, 1.709, 10.864], [7.491, 9.409, 8.291], [9.236, 10.458, 5.204], [0.541, 7.594, 7.722], [10.475, 9.586, 11.427], [6.641, 9.567, 5.176], [3.904, 3.24, 8.383], [10.012, 4.357, 8.753], [3.476, 0.066, 14.08], [6.643, 8.289, 7.49], [4.252, 7.234, 9.357], [7.339, 5.316, 15.258], [5.241, 10.375, 11.596], [7.672, 0.173, 7.282], [9.818, 8.24, 12.06], [0.144, 10.117, 7.489], [0.609, 8.67, 5.321], [5.844, 3.1, 6.62], [0.024, 8.908, 8.57], [0.727, 7.261, 6.121], [7.322, 1.73, 5.096], [9.244, 6.773, 11.657], [3.0, 4.39, 11.598], [3.46, 6.732, 10.682], [1.306, 0.767, 5.564], [0.179, 10.134, 5.859], [5.212, 10.03, 10.006], [0.671, 2.4, 7.537], [9.497, 2.914, 11.666], [3.73, 6.478, 6.388], [7.495, 7.1, 5.362], [4.893, 0.955, 9.32], [7.357, 3.101, 6.002], [10.272, 5.394, 20.154], [8.359, 0.208, 19.351], [7.458, 7.115, 23.476], [6.212, 7.073, 19.723], [9.029, 9.281, 16.893], [8.606, 1.865, 23.904], [5.318, 1.906, 20.369], [8.932, 3.616, 22.091], [0.127, 4.032, 17.888], [2.211, 8.254, 18.579], [3.355, 5.361, 23.902], [0.958, 3.612, 21.898], [0.919, 8.864, 23.857], [9.327, 1.651, 18.525], [8.876, 5.369, 18.404], [8.607, 8.863, 23.904], [1.055, 3.783, 19.791], [6.206, 3.617, 21.891], [1.443, 3.905, 16.326], [6.099, 0.082, 19.67], [7.162, 8.323, 16.294], [7.458, 3.615, 23.478], [3.361, 8.868, 23.9], [6.165, 8.866, 23.845], [4.797, 8.867, 22.371], [5.222, 1.587, 16.076], [10.049, 8.865, 22.382], [3.36, 1.865, 23.9], [2.016, 2.058, 15.946], [3.677, 3.615, 22.083], [3.119, 5.042, 16.534], [5.073, 8.344, 15.689], [7.831, 4.155, 14.238], [3.682, 7.116, 22.091], [7.848, 4.691, 16.723], [4.797, 1.867, 22.37], [7.461, 0.114, 23.477], [0.916, 1.866, 23.859], [10.049, 1.866, 22.383], [2.211, 3.614, 23.481], [8.848, 8.792, 18.914], [10.32, 7.137, 18.104], [8.93, 7.118, 22.086], [6.161, 5.366, 23.848], [2.211, 7.115, 23.482], [6.208, 7.114, 21.889], [0.96, 7.118, 21.897], [4.765, 6.858, 18.108], [3.681, 0.118, 22.084], [7.36, 9.832, 14.983], [4.843, 8.76, 20.088], [2.215, 0.114, 23.482], [4.09, 0.289, 18.723], [1.052, 7.158, 19.772], [0.6, 0.651, 18.004], [10.405, 2.181, 20.154], [2.286, 5.513, 19.556], [0.913, 5.369, 23.849], [7.692, 7.177, 18.07], [8.603, 5.368, 23.9], [4.794, 5.364, 22.373], [9.123, 0.316, 15.274], [6.165, 1.868, 23.844], [7.49, 5.471, 19.88], [2.587, 3.114, 18.537], [6.448, 3.535, 19.82], [10.293, 8.695, 20.247], [8.934, 0.115, 22.091], [0.959, 0.114, 21.902], [6.208, 0.114, 21.891], [4.129, 8.879, 17.992], [10.045, 5.368, 22.376], [7.346, 8.672, 20.176], [8.338, 3.421, 18.952], [6.178, 9.41, 17.83], [9.993, 1.7, 14.123], [4.018, 6.548, 15.233], [3.88, 5.025, 18.453], [5.242, 0.08, 14.807], [6.709, 1.715, 18.426], [9.633, 3.774, 13.406], [3.713, 6.281, 13.34], [5.483, 3.914, 18.034], [2.156, 2.379, 12.914], [2.149, 7.385, 15.748], [4.997, 5.219, 20.212], [1.614, 0.774, 13.925], [2.505, 1.134, 17.719], [0.45, 9.937, 15.243], [6.283, 1.194, 13.553], [0.396, 4.343, 14.829], [8.573, 1.748, 16.544], [1.093, 8.635, 16.698], [7.862, 6.84, 15.177], [2.809, 9.854, 16.706], [6.656, 2.725, 16.786]]}, "structure_after_r2SCAN": {"cell_angstrom": [10.5, 10.5, 29.0], "elements": "O O O O Si O Si O O O O O Si O O Si Si Si O Si Si O O O Si O Si O O Si O O O Si O O O O O Si Si O O Si O O O O O Si Si O O O O O O Si Si O Si O O O Si Si O O Si O O Si O O Hf Hf O O O O O O O O O Hf Hf O Hf O Hf Hf Hf Hf O O Hf O Hf O O O O O O O O Hf Hf O Hf Hf Hf O O O Hf O O O O O O Hf O Hf O O O O O O Hf Hf O O O Hf O O O O Hf Hf O O O O Zr Sn Zr O Sn O O O O O Zr Zr O O O O Zr O O Zr", "tags": "101100001101111010111001000011101101111100010001011101000000111001010010112112121122211212111222212212111212222211222221211211111212212111122212111111111111111111111111", "positions_angstrom": [[4.222, 8.844, 9.472], [8.443, 6.073, 7.637], [5.714, 5.148, 15.368], [4.712, 2.405, 11.961], [9.724, 2.888, 8.118], [2.887, 0.908, 7.823], [4.263, 3.494, 6.79], [10.034, 6.24, 5.627], [0.674, 9.168, 10.006], [1.066, 10.042, 12.438], [4.219, 4.968, 6.124], [9.624, 6.492, 10.118], [3.568, 1.778, 9.001], [5.794, 6.77, 9.584], [9.732, 5.54, 12.663], [7.697, 0.242, 5.648], [3.135, 2.723, 11.729], [8.454, 5.959, 6.004], [6.741, 9.716, 9.657], [3.905, 5.609, 11.811], [6.601, 5.892, 10.681], [3.634, 6.554, 7.985], [2.22, 6.694, 5.821], [9.311, 0.167, 11.25], [1.938, 1.7, 6.736], [7.77, 4.581, 5.414], [6.352, 8.117, 5.908], [4.83, 7.526, 5.763], [7.585, 4.905, 9.834], [5.899, 1.311, 12.036], [7.197, 1.723, 11.17], [3.028, 2.708, 6.034], [8.909, 8.803, 8.759], [8.921, 5.488, 9.066], [8.655, 2.882, 6.931], [9.15, 1.918, 9.296], [7.553, 6.76, 11.672], [5.464, 5.185, 11.588], [2.688, 1.998, 10.34], [8.804, 1.665, 10.86], [7.491, 9.409, 8.291], [9.236, 10.458, 5.204], [0.541, 7.594, 7.722], [10.438, 9.512, 11.43], [6.641, 9.567, 5.176], [3.904, 3.24, 8.383], [10.012, 4.357, 8.753], [3.485, -0.124, 14.097], [6.643, 8.289, 7.49], [4.246, 7.209, 9.364], [7.343, 5.098, 15.297], [5.247, 10.344, 11.602], [7.672, 0.173, 7.282], [9.755, 8.184, 12.082], [0.144, 10.117, 7.489], [0.609, 8.67, 5.321], [5.844, 3.1, 6.62], [0.024, 8.908, 8.57], [0.727, 7.261, 6.121], [7.322, 1.73, 5.096], [9.202, 6.7, 11.693], [2.968, 4.323, 11.641], [3.448, 6.671, 10.674], [1.306, 0.767, 5.564], [0.179, 10.134, 5.859], [5.21, 10.014, 10.006], [0.671, 2.4, 7.537], [9.547, 2.835, 11.683], [3.73, 6.478, 6.388], [7.495, 7.1, 5.362], [4.896, 0.94, 9.324], [7.357, 3.101, 6.002], [10.371, 5.15, 20.169], [8.452, -0.01, 19.324], [7.59, 6.875, 23.491], [6.316, 6.856, 19.729], [9.118, 9.044, 16.889], [8.738, 1.625, 23.919], [5.423, 1.667, 20.39], [9.064, 3.376, 22.106], [0.197, 3.786, 17.9], [2.288, 8.009, 18.581], [3.488, 5.121, 23.916], [1.091, 3.372, 21.913], [1.052, 8.624, 23.871], [9.449, 1.441, 18.532], [8.943, 5.13, 18.406], [8.74, 8.623, 23.919], [1.151, 3.548, 19.807], [6.339, 3.377, 21.906], [1.5, 3.713, 16.327], [6.211, -0.152, 19.686], [7.227, 8.134, 16.308], [7.591, 3.375, 23.492], [3.494, 8.628, 23.915], [6.298, 8.626, 23.86], [4.93, 8.627, 22.386], [5.244, 1.288, 16.133], [10.182, 8.625, 22.397], [3.493, 1.625, 23.915], [2.098, 1.887, 15.932], [3.81, 3.375, 22.098], [3.156, 4.87, 16.552], [5.14, 8.145, 15.688], [7.858, 3.949, 14.274], [3.814, 6.876, 22.106], [7.864, 4.456, 16.752], [4.93, 1.627, 22.385], [7.594, -0.126, 23.492], [1.049, 1.626, 23.874], [10.181, 1.626, 22.398], [2.343, 3.374, 23.496], [8.945, 8.565, 18.926], [10.397, 6.895, 18.12], [9.063, 6.878, 22.101], [6.293, 5.126, 23.863], [2.343, 6.875, 23.496], [6.34, 6.874, 21.904], [1.092, 6.878, 21.912], [4.848, 6.642, 18.13], [3.813, -0.122, 22.099], [7.406, 9.655, 15.0], [4.946, 8.538, 20.121], [2.348, -0.125, 23.497], [4.176, 0.067, 18.746], [1.133, 6.914, 19.774], [0.714, 0.469, 17.988], [10.509, 1.945, 20.175], [2.384, 5.286, 19.571], [1.046, 5.129, 23.864], [7.778, 6.958, 18.083], [8.736, 5.128, 23.915], [4.927, 5.125, 22.388], [9.189, 0.125, 15.268], [6.297, 1.628, 23.859], [7.577, 5.242, 19.878], [2.677, 2.909, 18.538], [6.521, 3.304, 19.823], [10.39, 8.457, 20.26], [9.066, -0.125, 22.106], [1.092, -0.126, 21.916], [6.341, -0.126, 21.906], [4.188, 8.666, 18.043], [10.177, 5.128, 22.391], [7.46, 8.444, 20.201], [8.414, 3.177, 18.974], [6.259, 9.147, 17.876], [10.014, 1.543, 14.144], [4.07, 6.386, 15.229], [3.964, 4.814, 18.446], [5.273, -0.132, 14.757], [6.752, 1.48, 18.434], [9.654, 3.672, 13.424], [3.771, 6.214, 13.327], [5.541, 3.673, 18.034], [2.187, 2.263, 12.935], [2.203, 7.201, 15.744], [5.093, 4.978, 20.215], [1.645, 0.645, 13.928], [2.638, 0.936, 17.687], [0.526, 9.788, 15.266], [6.293, 1.093, 13.586], [0.466, 4.179, 14.824], [8.637, 1.513, 16.577], [1.15, 8.441, 16.704], [7.877, 6.616, 15.216], [2.88, 9.63, 16.745], [6.698, 2.452, 16.787]]}, "run_times": ["melt and quench of 2 cells with the learned potential PET-MAD, 64 runs (168 atoms): 4,384 to 7,392 s each on 4 vCPUs (AMD EPYC).", "r²SCAN relaxation, 128 runs (168 atoms): 112 to 1,447 s each on 16 vCPUs (AMD EPYC, Intel Xeon).", "HSE06 single point, 4 runs (168 atoms): 461 to 690 s each on 16 vCPUs (AMD EPYC, Intel Xeon)."]}